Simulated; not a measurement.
{"formula": "Rb2CeNi3S6", "space_group": "Fmmm", "property": "electric field gradients and quadrupole couplings", "method": {"name": "r²SCAN", "program": "our DFT code", "known_error": "In our tests on 74 crystals, 83 quadrupole couplings of various elements lay typically 10% from the measured ones, and within 25% four times in five, though small ones can be far off."}, "notes": ["The gradients are for atoms at rest. Vzz is the tensor's principal value of largest size. A coupling is the size of eQVzz/h, for the isotope's tabulated quadrupole moment Q (Stone, IAEA, INDC(NDS)-0833, 2021). A site's number counts its element's sites in the structure's order.", "Spin–orbit coupling is left out, which can move the gradients at and beside Ce. In our tests it moved some heavy elements' by next to nothing, and Bi's in Bi₂Se₃ by over half.", "The remaining notes are on the crystal's structure and ground state.", "r²SCAN leaves the 4f electron of trivalent Ce at the Fermi level, which can make an insulator a metal. A partly filled 4f shell has several states in r²SCAN, and a calculation can end in one that is up to 0.1 eV per atom above the lowest."], "caution": "Some of these results are doubtful; see the notes after them.", "values": {"sites": {"Rb1": {"Vzz_1e21_V_per_m2": 1.22, "asymmetry": 0.32, "Vzz_axis": "along a", "isotope": "87Rb", "quadrupole_coupling_size_MHz": 3.93, "highest_NQR_line_MHz": 2.0}, "Rb2": {"Vzz_1e21_V_per_m2": 1.66, "asymmetry": 0.49, "Vzz_axis": "along b", "isotope": "87Rb", "quadrupole_coupling_size_MHz": 5.35, "highest_NQR_line_MHz": 2.78}, "Ce": {"Vzz_1e21_V_per_m2": null}, "Ni1": {"Vzz_1e21_V_per_m2": -10.3, "asymmetry": 0.29, "isotope": "61Ni", "quadrupole_coupling_size_MHz": 40.3, "highest_NQR_line_MHz": 20.4}, "Ni2": {"Vzz_1e21_V_per_m2": -10.4, "asymmetry": 0.28, "isotope": "61Ni", "quadrupole_coupling_size_MHz": 40.8, "highest_NQR_line_MHz": 20.7}, "S1": {"Vzz_1e21_V_per_m2": -8.48, "asymmetry": 0.22, "isotope": "33S", "quadrupole_coupling_size_MHz": 14.2, "highest_NQR_line_MHz": 7.17}, "S2": {"Vzz_1e21_V_per_m2": -8.98, "asymmetry": 0.22, "isotope": "33S", "quadrupole_coupling_size_MHz": 15.1, "highest_NQR_line_MHz": 7.59}}}, "structure": {"cell": {"a": 9.541, "b": 14.47, "c": 16.572}, "sites": [["Rb", "8f", 0.25, 0.25, 0.25], ["Rb", "8h", 0, 0.2094, 0], ["Ce", "8i", 0, 0, 0.3332], ["Ni", "8g", 0.308, 0, 0], ["Ni", "16n", 0.154, 0, 0.1517], ["S", "16m", 0, 0.1037, 0.1925], ["S", "32p", 0.2073, 0.1042, 0.4039]], "relaxed_in": "r²SCAN", "starting_structure": "a guess, made by putting other elements into another crystal's structure, and relaxing or resizing it with learned potentials"}, "ground_state": {"method": "r²SCAN", "program": "our DFT code", "energy_above_hull_meV_per_atom": 4, "magnetic_order": "none"}, "notes_on_the_results": {"notes": ["In 10²¹ V/m², Vzz comes out as −2.98 (asymmetry 0.08) at Ce. That isn't given as a value, since the f shell may be partly filled, and this calculation can't be relied on for which of its orbitals are filled.", "The gradient at Ni1 and Ni2 is less sure than the known error says. In our repeats of gradients over 0.3 × 10²¹ V/m² that passed our other checks, our DFT code's and VASP's sizes differed by over a quarter at 17 of 48 sites of Ni and 12 of 44 of Ir, against 4% of all others.", "The remaining notes are on the crystal's structure and ground state.", "At its size, the gap in r²SCAN is typically 20 to 40% too narrow, by our tests, and can be under half the real one.", "Its Ce comes out tetravalent, with no moment, which is doubtful in a compound without N, O, F or Cl: in our tests Ce was trivalent in all 30 such compounds that had a gap and a measured structure, though most of their formulas ask for that. So the real crystal, if it exists, may have moments on Ce, and then a narrower gap or none, whatever the method's usual error."]}, "run_times": {"this_property": ["Our DFT code, r²SCAN single point with electric field gradients (24 atoms, 72 k-points): 28 s on 16 vCPUs (Intel Xeon)."]}}